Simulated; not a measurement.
{"material": "W(110) on Ti₂N(110) (anti-rutile structure)", "family": "metal films on conducting carbides and nitrides", "design": {"metal": "W(110)", "substrate": "Ti2N(110)"}, "interface": "W(110) on Ti₂N(110) (anti-rutile structure)", "metal_structure": "bcc", "model": "A clean film on a clean face, at 0 K. It is strained to a common cell with at least six of its atoms to a layer, and never to a smaller one or a multiple of that, even where the two lattices match, so it usually meets the face at many different sites. The work of adhesion is the work to part them, or twice the metal's surface energy if that is less. The contact angle follows from it by the Young–Dupré equation.", "method": "r²SCAN+rVV10 with PAW at 450 eV, in the DFT code. The learned potential PET-MAD searched for the face's reconstruction and the film's placing, and DFT relaxed the lowest that it found, with the ceramic's lower half held and the film's outer layers rigid. There is no dipole correction. Each material's crystal and surface energy, and an insulator's band edges, were calculated once beforehand, and aren't among this design's timed runs.", "check_against_measurements": {"summary": "The work of adhesion was compared with published wetting, mostly read at second hand (Samsonov 1980, Xiao 1996, Nicholas 1998, Frage 2002, and others). Nearly all is of liquid drops, whose works were divided by 0.78, the median ratio of the liquids' measured tensions to the calculated surface energies. Only six pairs on these crystals were scored, too few for a verdict. Changes between Ag, Cu, Co and Ni on TiN were 0.89 J/m² off, against 1.68 for predicting none. The one change of substrate was 2.7 J/m² off, against a single doubtful angle for Co on ZrN, so the least change is supported only for a change of metal. On TiN and TiC, Ag, Cu, Co and Sn came out 0.5 to 1.2 J/m² too high. Pairs that reacted in the laboratory or were disputed were left out, though some are allowed here, such as Co on TiC. The angle was not scored, and the height is unchecked. Those six are all on the rock salt structure. Two that were found later, Cu on Mo₂C and Ag on Ti₂SnC, were missed by 0.1 and 0.2 J/m². The second was calculated to wet fully, so its value is just twice silver's surface energy. The other structures are unchecked, as are films of Sb, Bi and compounds.", "properties": {"work of adhesion": {"bar": "missed, with an error in a change of 1.30 J/m² where at most 0.45 was allowed, on 4 independent changes where 8 were needed", "least_change_taken_as_resolved": "1.5 J/m²"}}}, "caution": "Some of these results are doubtful; see the notes after them.", "work_of_adhesion_J_per_m2": 3.69, "work_to_part_J_per_m2": 3.69, "work_to_part_before_sides_relax_J_per_m2": 4.48, "work_to_part_by_PET_MAD_J_per_m2": 3.25, "given_back_as_sides_relax_J_per_m2": {"film": 0.39, "ceramic": 0.41}, "contact_angle_degrees": 93, "metal_surface_energy_J_per_m2": 3.91, "ceramic_surface_energy_mean_of_both_faces_J_per_m2": 2.87, "first_layer_above_highest_ceramic_atom_angstrom": 2.0, "first_layer_to_nearest_ceramic_atom": {"W–Ti": {"least_angstrom": 2.38, "mean_angstrom": 2.82, "film_atoms": 13, "film_atoms_near_the_least": 7, "near_means_within_angstrom": 0.35}, "W–N": {"least_angstrom": 3.06, "mean_angstrom": 3.59, "film_atoms": 13, "film_atoms_near_the_least": 2, "near_means_within_angstrom": 0.35}}, "in_the_top_angstrom_of_a_cell_of_the_bare_face": "1 Ti", "area_angstrom2": 84.1, "film_principal_strains": [-0.0172, -0.0685], "angle_as_laid_between_film_shortest_in_plane_bond_and_face_shortest_repeat_degrees": 24.8, "k_mesh": [4, 3, 1], "crystals": ["Ti₂N is indexed in P42/mnm, with a = 4.925 Å, c = 3.019 Å, as DFT relaxed it. It started from the Crystallography Open Database's entry 1100031, which PET-MAD relaxed first."], "structure_relaxed_by_PET_MAD": {"cell_angstrom": [[-6.965, 3.019, 0.0], [-6.965, -9.056, 0.0], [0.0, 0.0, 29.492]], "elements": ["Ti", "Ti", "Ti", "Ti", "N", "N", "N", "N", "Ti", "Ti", "Ti", "Ti", "Ti", "Ti", "Ti", "Ti", "N", "N", "N", "N", "Ti", "Ti", "Ti", "Ti", "Ti", "Ti", "Ti", "Ti", "Ti", "Ti", "Ti", "Ti", "Ti", "Ti", "Ti", "Ti", "N", "N", "N", "N", "N", "N", "N", "N", "Ti", "Ti", "Ti", "Ti", "Ti", "Ti", "Ti", "Ti", "N", "N", "N", "N", "Ti", "Ti", "Ti", "Ti", "Ti", "Ti", "Ti", "Ti", "N", "N", "N", "N", "Ti", "Ti", "Ti", "Ti", "W", "W", "W", "W", "W", "W", "W", "W", "W", "W", "W", "W", "W", "W", "W", "W", "W", "W", "W", "W", "W", "W", "W", "W", "W", "W", "W", "W", "W", "W", "W", "W", "W", "W", "W", "W", "W", "W", "W", "W", "W", "W", "W", "W", "W", "W", "W", "W", "W", "W", "W", "W"], "positions_angstrom": [[-10.447, -6.04, 5.5], [-10.447, -3.021, 5.5], [-3.482, -0.002, 5.5], [-3.482, -3.021, 5.5], [-10.449, -4.53, 6.791], [-10.449, -1.511, 6.791], [-3.484, 1.507, 6.791], [-3.484, -1.511, 6.791], [-12.555, -4.53, 6.793], [-5.59, -4.53, 6.793], [-5.59, 1.507, 6.793], [-5.59, -1.511, 6.793], [-8.343, -4.53, 6.791], [-8.343, -1.511, 6.791], [-8.343, -7.548, 6.791], [-1.378, -1.511, 6.791], [-6.966, -6.039, 6.722], [-6.966, -3.02, 6.722], [-6.966, 3.017, 6.722], [-6.966, -0.002, 6.722], [-10.448, -6.038, 8.202], [-10.448, -3.02, 8.202], [-3.483, -0.001, 8.202], [-3.483, -3.02, 8.202], [-6.966, -6.037, 8.864], [-6.966, -3.019, 8.864], [-0.001, -0.0, 8.864], [-6.966, -0.0, 8.864], [-9.032, -4.528, 10.272], [-9.032, -1.509, 10.272], [-9.032, -7.546, 10.272], [-2.067, -1.509, 10.272], [-11.863, -4.528, 10.272], [-4.898, -4.528, 10.272], [-4.898, 1.509, 10.272], [-4.898, -1.509, 10.272], [-6.965, -4.528, 10.272], [-6.965, -1.509, 10.272], [-6.965, -7.546, 10.272], [-6.965, 1.509, 10.272], [-10.447, -6.037, 10.272], [-10.447, -3.019, 10.272], [-3.482, 0.0, 10.272], [-3.482, -3.019, 10.272], [-6.979, -6.028, 11.682], [-6.973, -3.017, 11.709], [-6.95, 3.01, 11.683], [-6.953, -0.002, 11.709], [-10.438, -6.04, 12.315], [-10.391, -3.027, 12.335], [-3.522, 0.008, 12.332], [-3.476, -3.02, 12.366], [-10.422, -4.555, 13.687], [-10.438, -1.541, 13.77], [-3.488, 1.528, 13.683], [-3.484, -1.475, 13.755], [-12.564, -4.539, 13.793], [-5.581, -4.528, 13.895], [-5.639, 1.49, 14.198], [-5.59, -1.48, 13.988], [-8.279, -4.503, 14.198], [-8.338, -1.541, 13.996], [-8.304, -7.536, 13.832], [-1.369, -1.51, 13.925], [-6.957, -6.021, 13.712], [-6.961, -3.018, 13.775], [-6.956, 3.0, 13.708], [-6.959, 0.002, 13.77], [-10.441, -6.047, 15.022], [-10.555, -3.119, 15.052], [-3.379, 0.089, 15.05], [-3.486, -3.006, 15.08], [-14.268, -2.135, 17.081], [-11.621, -2.274, 17.234], [-8.837, -2.522, 17.024], [-13.153, 0.162, 16.778], [-15.319, -4.476, 16.986], [-12.559, -4.667, 16.982], [-9.915, -4.855, 17.254], [-16.259, -6.876, 17.222], [-13.611, -7.007, 17.101], [-17.961, -4.278, 17.245], [-10.447, -0.056, 17.487], [-14.709, -9.307, 16.796], [-19.021, -6.626, 17.017], [-14.998, -0.856, 19.403], [-12.378, -1.078, 19.46], [-9.625, -1.345, 19.52], [-6.97, -1.556, 19.293], [-16.07, -3.192, 19.453], [-13.422, -3.418, 19.405], [-10.734, -3.641, 19.467], [-17.141, -5.507, 19.463], [-14.456, -5.731, 19.407], [-11.805, -5.956, 19.454], [-18.246, -7.803, 19.516], [-15.495, -8.07, 19.46], [-12.874, -8.294, 19.404], [-14.206, -2.138, 21.757], [-11.527, -2.371, 21.757], [-8.848, -2.603, 21.757], [-13.134, 0.184, 21.757], [-15.277, -4.46, 21.757], [-12.598, -4.693, 21.757], [-9.92, -4.925, 21.757], [-16.349, -6.782, 21.757], [-13.67, -7.014, 21.757], [-17.956, -4.228, 21.757], [-10.456, -0.049, 21.757], [-14.742, -9.336, 21.757], [-19.028, -6.55, 21.757], [-15.01, -0.861, 23.992], [-12.331, -1.093, 23.992], [-9.652, -1.326, 23.992], [-6.973, -1.558, 23.992], [-16.081, -3.183, 23.992], [-13.402, -3.415, 23.992], [-10.723, -3.648, 23.992], [-17.152, -5.505, 23.992], [-14.474, -5.737, 23.992], [-11.795, -5.97, 23.992], [-18.224, -7.827, 23.992], [-15.545, -8.059, 23.992], [-12.866, -8.292, 23.992]]}, "structure_relaxed_by_DFT": {"cell_angstrom": [[-6.965, 3.019, 0.0], [-6.965, -9.056, 0.0], [0.0, 0.0, 29.492]], "elements": ["Ti", "Ti", "Ti", "Ti", "N", "N", "N", "N", "Ti", "Ti", "Ti", "Ti", "Ti", "Ti", "Ti", "Ti", "N", "N", "N", "N", "Ti", "Ti", "Ti", "Ti", "Ti", "Ti", "Ti", "Ti", "Ti", "Ti", "Ti", "Ti", "Ti", "Ti", "Ti", "Ti", "N", "N", "N", "N", "N", "N", "N", "N", "Ti", "Ti", "Ti", "Ti", "Ti", "Ti", "Ti", "Ti", "N", "N", "N", "N", "Ti", "Ti", "Ti", "Ti", "Ti", "Ti", "Ti", "Ti", "N", "N", "N", "N", "Ti", "Ti", "Ti", "Ti", "W", "W", "W", "W", "W", "W", "W", "W", "W", "W", "W", "W", "W", "W", "W", "W", "W", "W", "W", "W", "W", "W", "W", "W", "W", "W", "W", "W", "W", "W", "W", "W", "W", "W", "W", "W", "W", "W", "W", "W", "W", "W", "W", "W", "W", "W", "W", "W", "W", "W", "W", "W"], "positions_angstrom": [[-10.447, -6.04, 5.5], [-10.447, -3.021, 5.5], [-3.482, -0.002, 5.5], [-3.482, -3.021, 5.5], [-10.449, -4.53, 6.791], [-10.449, -1.511, 6.791], [-3.484, 1.507, 6.791], [-3.484, -1.511, 6.791], [-12.555, -4.53, 6.793], [-5.59, -4.53, 6.793], [-5.59, 1.507, 6.793], [-5.59, -1.511, 6.793], [-8.343, -4.53, 6.791], [-8.343, -1.511, 6.791], [-8.343, -7.548, 6.791], [-1.378, -1.511, 6.791], [-6.966, -6.039, 6.722], [-6.966, -3.02, 6.722], [-6.966, 3.017, 6.722], [-6.966, -0.002, 6.722], [-10.448, -6.038, 8.202], [-10.448, -3.02, 8.202], [-3.483, -0.001, 8.202], [-3.483, -3.02, 8.202], [-6.966, -6.037, 8.864], [-6.966, -3.019, 8.864], [-0.001, -0.0, 8.864], [-6.966, -0.0, 8.864], [-9.032, -4.528, 10.272], [-9.032, -1.509, 10.272], [-9.032, -7.546, 10.272], [-2.067, -1.509, 10.272], [-11.863, -4.528, 10.272], [-4.898, -4.528, 10.272], [-4.898, 1.509, 10.272], [-4.898, -1.509, 10.272], [-6.965, -4.528, 10.272], [-6.965, -1.509, 10.272], [-6.965, -7.546, 10.272], [-6.965, 1.509, 10.272], [-10.447, -6.037, 10.272], [-10.447, -3.019, 10.272], [-3.482, 0.0, 10.272], [-3.482, -3.019, 10.272], [-6.965, -6.036, 11.676], [-6.969, -3.013, 11.699], [-6.96, 3.016, 11.675], [-6.959, -0.008, 11.697], [-10.453, -6.04, 12.306], [-10.425, -3.029, 12.324], [-3.519, 0.001, 12.323], [-3.486, -3.023, 12.359], [-10.467, -4.568, 13.659], [-10.444, -1.544, 13.722], [-3.476, 1.533, 13.658], [-3.492, -1.481, 13.718], [-12.596, -4.532, 13.89], [-5.607, -4.541, 13.991], [-5.636, 1.476, 14.166], [-5.604, -1.494, 13.978], [-8.305, -4.499, 14.143], [-8.333, -1.535, 13.968], [-8.317, -7.546, 13.853], [-1.364, -1.507, 13.981], [-6.97, -6.011, 13.729], [-6.964, -3.018, 13.805], [-6.972, 2.987, 13.724], [-6.969, -0.01, 13.795], [-10.447, -6.049, 15.009], [-10.515, -3.11, 15.014], [-3.413, 0.077, 15.018], [-3.483, -3.018, 15.043], [-14.271, -2.134, 17.015], [-11.627, -2.294, 17.154], [-8.856, -2.504, 16.992], [-13.158, 0.156, 16.763], [-15.315, -4.467, 16.948], [-12.564, -4.676, 16.943], [-9.92, -4.842, 17.214], [-16.262, -6.848, 17.156], [-13.615, -7.004, 17.034], [-17.961, -4.286, 17.207], [-10.463, -0.044, 17.426], [-14.723, -9.29, 16.777], [-19.02, -6.629, 16.982], [-14.996, -0.846, 19.34], [-12.381, -1.083, 19.386], [-9.624, -1.332, 19.438], [-6.974, -1.552, 19.244], [-16.073, -3.186, 19.397], [-13.421, -3.415, 19.344], [-10.736, -3.633, 19.406], [-17.144, -5.507, 19.405], [-14.459, -5.726, 19.347], [-11.805, -5.955, 19.398], [-18.256, -7.808, 19.439], [-15.501, -8.058, 19.39], [-12.881, -8.296, 19.343], [-14.207, -2.133, 21.7], [-11.528, -2.365, 21.7], [-8.849, -2.598, 21.7], [-13.136, 0.189, 21.7], [-15.279, -4.455, 21.7], [-12.6, -4.687, 21.7], [-9.921, -4.92, 21.7], [-16.35, -6.777, 21.7], [-13.671, -7.009, 21.7], [-17.957, -4.223, 21.7], [-10.457, -0.043, 21.7], [-14.743, -9.331, 21.7], [-19.029, -6.545, 21.7], [-15.011, -0.856, 23.935], [-12.332, -1.088, 23.935], [-9.653, -1.32, 23.935], [-6.974, -1.553, 23.935], [-16.082, -3.178, 23.935], [-13.403, -3.41, 23.935], [-10.725, -3.642, 23.935], [-17.154, -5.5, 23.935], [-14.475, -5.732, 23.935], [-11.796, -5.964, 23.935], [-18.225, -7.822, 23.935], [-15.546, -8.054, 23.935], [-12.868, -8.286, 23.935]]}, "notes_on_the_results": {"known_limit": "The work to part is the strained film's, while the metal's surface energy is the unstrained one. The contact angle, the cap on the work of adhesion and any interface energy therefore mix the two, and may be biased where the strain changes the film's area by over 5%, as it does in this cell. The size of that bias wasn't calculated. "}, "run_times": ["search of a film's placings with PET-MAD (124 atoms): 127 s on 16 vCPUs (AMD EPYC).", "r²SCAN+rVV10 relaxation of a slab, 5 runs (52 to 124 atoms): 28 to 400 s each on 16 vCPUs (AMD EPYC)."]}